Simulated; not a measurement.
{"formula": "Ag2BeSnSe4", "space_group": "I-42m", "property": "surface energy and band edges", "of": {"face": "(1 0 2)", "termination": "Se, with Ag2BeSnSe2 at 0.21 Å beneath it as cut"}, "method": {"name": "r²SCAN+rVV10 on a slab", "program": "dft"}, "notes": ["The cut breaks 4.3 Ag–Se (2.63 Å), 2.2 Be–Se (2.26 Å) and 2.2 Sn–Se (2.57 Å) bonds per nm², for the two new faces together.", "The slab is bare and stoichiometric. A learned potential (PET-OMat) chose its cut and starting positions, from which r²SCAN+rVV10 relaxed it.", "The values leave out spin–orbit coupling.", "The remaining notes are on the crystal's structure and ground state.", "The ground state's two gaps alone don't show whether spin–orbit coupling has inverted the bands.", "r²SCAN+rVV10 puts Cu's and Ag's filled d levels too high, so such a compound's gap is typically 0.6 to 1.1 eV too narrow, and can close."], "caution": "Some of these results are doubtful; see the notes after them.", "structure": {"cell": {"a": 5.52, "c": 12.643}, "sites": [["Ag", "4d", 0, 0.5, 0.25], ["Be", "2a", 0, 0, 0], ["Sn", "2b", 0, 0, 0.5], ["Se", "8i", 0.2254, 0.2254, 0.1116]], "relaxed_in": "r²SCAN+rVV10", "starting_structure": "a calculated one, made by putting other elements into a structure from the Materials Project or the Crystallography Open Database and relaxing it with the learned potential PET-OMat", "slab": {"atoms": 40, "thickness_A": 10.4, "surface_cell": {"a": 5.52, "b": 16.78, "gamma": 90.0}}}, "values": {"surface_energy_J_per_m2": null, "ionisation_energy_eV": null, "electron_affinity_eV": null}, "ground_state": {"method": "r²SCAN+rVV10", "program": "dft", "energy_above_hull_meV_per_atom": 54, "magnetic_order": "none"}, "notes_on_the_results": {"notes": ["More than 3.5 Å below the face, neighbouring atoms move 0.5 Å against each other as the slab relaxes, so it may no longer be a piece of this crystal. So its figures are unreliable, and none is given as a value."], "on_the_method": {"known_error": "None applies, since it gives no value."}}, "run_times": {"this_property": ["The learned potential PET-OMat, first guess at the structure, which DFT may not use (8 atoms): 13 s on 4 vCPUs (AMD EPYC).", "The learned potential PET-OMat, screening and relaxations of candidate slabs, 3 runs (at most 128 atoms): from 63 s (1 face) to 6.8 min (13 faces) on 16 vCPUs, summing to 8.9 min.", "r²SCAN+rVV10 relaxation in a fixed cell, 4 runs (cell with vacuum): from 29 s (24 atoms, 9 k-points, 6 steps) to 75 s (40 atoms, 9 k-points, 10 steps) on 16 vCPUs (AMD EPYC), summing to 3.5 min.", "r²SCAN+rVV10 single point, 6 runs (cell with vacuum): from 22 s (24 atoms, 16 k-points) to 1.7 min (40 atoms, 64 k-points) on 16 vCPUs (AMD EPYC), summing to 4.8 min.", "r²SCAN+rVV10 single point, 2 runs: 17 s (8 atoms, 144 k-points) and 24 s (24 atoms, 9 k-points, cell with vacuum) on 4 vCPUs (AMD EPYC).", "r²SCAN+rVV10 single point, 4 runs: from 9 s (8 atoms, 6×6×6 k-mesh) to 61 s (8 atoms, 1,088 k-points) on 4 vCPUs, summing to 2.4 min.", "r²SCAN+rVV10 relaxation in a fixed cell (24 atoms, 16 k-points, cell with vacuum, 6 steps): 52 s on 4 vCPUs (AMD EPYC 9R45).", "r²SCAN+rVV10 single point with band energies, 2 runs (cell with vacuum): 56 s (32 atoms, 36 k-points, bands at 28 k-points) and 93 s (40 atoms, 16 k-points, bands at 20 k-points) on 16 vCPUs (AMD EPYC).", "r²SCAN+rVV10 single point with band energies, 2 runs (8 atoms, bands at 1 k-point): 9 s (75 k-points) and 11 s (147 k-points) on 4 vCPUs (AMD EPYC).", "HSE06 single point with band energies, 2 runs (8 atoms, 75 k-points): 22 s (bands at 3 k-points) and 29 s (bands at 1 k-point) on 16 vCPUs (AMD EPYC).", "HSE06 single point (8 atoms, 75 k-points): 82 s on 16 vCPUs (Intel Xeon).", "HSE06 single point (24 atoms, 9 k-points, cell with vacuum): 47 s on 16 vCPUs (AMD EPYC).", "Together these used 6.3 vCPU-hours.", "These runs were for 4 cuts of its faces together."]}}